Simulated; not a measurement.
{"formula": "SrCaPd2In4", "space_group": "Amm2", "property": "orbital make-up of the electronic states", "method": {"name": "r²SCAN, with Löwdin's projections of the states", "program": "our DFT code", "known_error": "In our tests on 61 crystals, our DFT code and VASP agreed within 0.05 eV on a centre and 1 point on a share nine times in ten, but another choice of orbitals often changes a share by 10 to 60% of itself, and typically moves a centre by 0.1 eV, or by 0.3 for an early metal's d and 0.7 for a metal's p."}, "notes": ["Our DFT code projects the states on free atoms' orbitals, made orthogonal by Löwdin's method, and our own script averages over energy, so counts and shares are approximate.", "A shell's centre is the mean energy of the middle 80% of its filled states, over all its element's atoms, and its marks are the means around their 10% and 90% points. Its count includes its share of the bonds, so a formally empty shell has one too.", "Energies are from the Fermi level, and states are counted down to −12 eV, or −17 for In 5s and In 5p. A shell may have gaps between its marks, so its centre is a mean and needn't be a level. Weight in a distant band can pull a mark far out, and the centre too.", "Densities of states are of both spins, and are converged to about 5%, except beside narrow peaks and in dips. Those at the Fermi level are averaged over about 0.1 eV, so beside a steep edge they take in its tail.", "The rest of the states lies in shells that aren't named, such as most elements' outer s, or in no orbital, as between the atoms. Most metals' empty p shells aren't projected on, so their neighbours' counts and shares take in part of that weight.", "The empty d shells of Sr and Ca are projected on for the shares, and not for the counts.", "The d shells of Sr and Ca are wide enough to take in part of the neighbours' states, so their weight at the Fermi level can be too high.", "These states are calculated without spin–orbit coupling, which would split In 5p."], "structure": {"cell": {"a": 7.868, "b": 4.522, "c": 10.635}, "sites": [["Sr", "2a", 0, 0, 0], ["Ca", "2b", 0.5, 0, 0.1268], ["Pd", "2a", 0, 0, 0.2815], ["Pd", "2b", 0.5, 0, 0.8465], ["In", "4c", 0.2006, 0, 0.7111], ["In", "4c", 0.3078, 0, 0.4138]], "relaxed_in": "r²SCAN", "starting_structure": "a calculated one from the Open Quantum Materials Database"}, "values": {"filled_shells": {"Pd 4d": {"electrons_per_atom": 9.4, "centre_eV": -3.2, "lower_mark_eV": -4.2, "upper_mark_eV": -2.2}, "In 5s": {"electrons_per_atom": 1.2, "centre_eV": -5.67, "lower_mark_eV": -7.9, "upper_mark_eV": -1.6}, "In 5p": {"electrons_per_atom": 2.4, "centre_eV": -2.56, "lower_mark_eV": -6.2, "upper_mark_eV": -0.5}}, "states_at_the_fermi_level_per_eV_per_atom": 0.36, "mean_states_per_eV_per_atom_in_ranges_from_the_fermi_level": {"−1.5 to 0 eV": 0.44, "−0.3 to 0 eV": 0.38, "0 to 0.3 eV": 0.38, "0 to 1.5 eV": 0.35}, "shares_at_the_fermi_level_percent": {"In 5p": 55, "Pd 4d": 10, "Sr 4d": 10, "Ca 3d": 9, "In 5s": 8, "the rest": 8}, "states_at_the_fermi_level_per_eV_per_atom_of_its_element": {"Sr 4d": 0.29, "Ca 3d": 0.25, "Pd 4d": 0.15, "In 5s": 0.055, "In 5p": 0.39}}, "ground_state": {"method": "r²SCAN", "program": "our DFT code", "energy_above_hull_meV_per_atom": 4, "magnetic_order": "none"}, "notes_on_the_results": {"notes": ["Within 1.5 eV of the Fermi level the density of states, per eV and atom and averaged over about 0.1 eV, is highest (0.56) at −1.05 eV. Within 1.5 eV of the Fermi level it is lowest (0.30) at +1.05 eV."]}, "run_times": {"this_property": ["Our DFT code, r²SCAN single point with density of states, 2 runs (8 atoms, 405 k-points, 2,304-point k-mesh for the density of states): 50 to 60 s each on 16 vCPUs (AMD EPYC).", "Of these, the runs added for the analysis of the shells (methods run: r²SCAN) used 13 vCPU-minutes.", "Of these, the runs added for the analysis of the Fermi level (methods run: r²SCAN) used 16 vCPU-minutes.", "A calculation may also rest on runs that weren't added for it."]}}